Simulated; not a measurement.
{"formula": "In2NbCl4F2", "space_group": "C2/m", "property": "refractive index and optical absorption", "method": {"name": "r²SCAN+rVV10 by independent particles, moved to HSE06's gap, without excitons, local fields, phonons or spin–orbit coupling", "program": "dft", "known_error": "We have no test on magnets, and in our tests on 54 other crystals with direct gaps over 1.2 eV, it missed the refractive index measured below the gap by 3% on average."}, "notes": ["In a magnet one shift for all transitions is crude, and those within an ion's own shell, which colour many such crystals, are missing.", "Spin–orbit coupling, which is left out, may change the gap and this spectrum.", "The onsets share the error of HSE06's gap. In our one test on a magnet of a 4d or 5d metal HSE06's gap was about 2 eV wider than the measured one, and in 44 magnetic insulators of 3d metals it missed by 0.7 eV on average.", "The remaining notes are on the crystal's structure and ground state.", "Without a U, the gap in r²SCAN+rVV10 of a compound with moments on an open d shell can be several times too narrow.", "r²SCAN+rVV10 can choose the wrong magnetic order, or give one to a crystal that really has none."], "structure": {"cell": {"a": 10.925, "b": 7.137, "c": 5.439, "beta": 98.75}, "sites": [["In", "4i", 0.3296, 0, 0.7045], ["Nb", "2a", 0, 0, 0], ["Cl", "8j", 0.106, 0.2457, 0.7967], ["F", "4i", 0.1336, 0, 0.2694]], "relaxed_in": "r²SCAN+rVV10", "starting_structure": "a calculated one from the Alexandria database"}, "values": {"refractive_index_at_long_wavelengths": 2.06, "electronic_permittivity": 4.23, "refractive_index_at_589_nm": 2.15, "refractive_index_at_589_nm_by_polarisation": {"at 40° from c": 2.02, "nearly perpendicular to the ac plane": 2.19, "at 32° from a": 2.25}, "birefringence_at_long_wavelengths": 0.175, "birefringence_at_589_nm": 0.231, "abbe_number": null, "onset_of_direct_absorption_at_1_per_μm_eV": 2.34, "onset_above_band_gap_eV": 0.11, "onset_of_direct_absorption_at_10_per_μm_eV": 4.17, "direct_absorption_at_589_nm_per_μm": 0, "efficiency_of_an_ideal_solar_cell_0.5_μm_thick_by_direct_absorption_percent": 8.2}, "ground_state": {"method": "r²SCAN+rVV10", "program": "dft", "energy_above_hull_meV_per_atom": 22, "magnetic_order": "antiferromagnetic"}, "notes_on_the_results": {"notes": ["Every transition is moved up by 1.10 eV, which makes the least direct gap 2.30 eV, as in HSE06. The band gap in HSE06 is 2.22 eV, and without phonons nothing is absorbed between the two.", "The transition across r²SCAN+rVV10's least direct gap is forbidden or nearly so: its Kane energy 2|p|²/m is under 0.01 eV. The first transition at that point whose mean Kane energy is 1 eV or more lies 2.83 eV higher.", "Some polarisation reaches 1 per μm at 2.30 eV, and at 2.82 eV all of them do, a spread of 0.51 eV. The first polarisation lies at 44° from c and the last at 46° from c, 82° apart. In between, the strongest absorption falls back to 0.11 per μm, at 2.69 eV.", "Up to 9 eV, the mean ε₂, smoothed by 0.1 eV, has 5 peaks, of which the lowest in energy and the most prominent are 0.66 at 2.9 eV, 2.3 at 4.3 eV, 6.4 at 6.0 eV and 6.0 at 7.5 eV.", "The mean index rises by 0.0565 from 656 to 486 nm, for an Abbe number of 20.4, which doesn't count, since the crystal absorbs at or near those wavelengths.", "Sunlight (AM1.5G) offers 10.2 mA/cm² above the band gap of 2.22 eV, of which a film 500 nm thick on a mirror, with no reflection at its front, absorbs 4.7 by direct transitions. With only the radiative loss of a perfect absorber with that gap, a film's efficiency would be 8.2%."]}, "run_times": {"this_property": ["HSE06 single point with band energies (18 atoms, 18 k-points, bands at 9 k-points, spin-polarised): 73 s on 16 vCPUs (Intel Xeon).", "r²SCAN+rVV10 single point with independent-particle optics (18 atoms, 96 k-points, 169 bands, k·p interpolation between the k-points, spin-polarised): 89 s on 16 vCPUs (Intel Xeon).", "r²SCAN+rVV10 single point with independent-particle optics (18 atoms, 96 k-points, 1 k-point for the optics, 37 empty bands, spin-polarised): 86 s on 16 vCPUs (Intel Xeon).", "Together these used 66 vCPU-minutes."]}}